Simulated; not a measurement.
{"formula": "C14H8Ag2N8", "space_group": "P-1", "property": "electric field gradients and quadrupole couplings", "method": {"name": "r²SCAN+rVV10", "program": "dft", "known_error": "In our tests on 74 crystals, 83 quadrupole couplings of various elements lay typically 10% from the measured ones, and within 25% four times in five, though small ones can be far off."}, "notes": ["The gradients are for atoms at rest. Vzz is the tensor's principal value of largest size. A coupling is the size of eQVzz/h, for the isotope's tabulated quadrupole moment Q (Stone, IAEA, INDC(NDS)-0833, 2021). A site's number counts its element's sites in the structure's order.", "Our tests had no ²H, and no ¹⁴N in a molecule. Where water or a CH₃, NH₃ or NH₄ group turns, a measured coupling is an average, and can be far smaller.", "The remaining notes are on the crystal's structure and ground state.", "The gap in r²SCAN+rVV10 is typically 20 to 30% too narrow, by our tests."], "caution": "Some of these results are doubtful; see the notes after them.", "structure": {"cell": {"a": 5.914, "b": 7.44, "c": 8.014, "alpha": 87.75, "beta": 84.53, "gamma": 80.66}, "sites": [["Ag", "2i", 0.1743, 0.1005, 0.3969], ["C", "2i", 0.0232, 0.4583, 0.9171], ["C", "2i", 0.0976, 0.6197, 0.3455], ["C", "2i", 0.1453, 0.5285, 0.1959], ["C", "2i", 0.2389, 0.3605, 0.8654], ["C", "2i", 0.2744, 0.2762, 0.7126], ["C", "2i", 0.2606, 0.9132, 0.0288], ["C", "2i", 0.3188, 0.8368, 0.7489], ["N", "2i", 0.108, 0.282, 0.609], ["N", "2i", 0.222, 0.9946, 0.153], ["N", "2i", 0.3358, 0.849, 0.6017], ["N", "2i", 0.3098, 0.8015, 0.9075], ["H", "2i", 0.2281, 0.6172, 0.4321], ["H", "2i", 0.3161, 0.4525, 0.1681], ["H", "2i", 0.3797, 0.3458, 0.944], ["H", "2i", 0.4401, 0.199, 0.6706]], "relaxed_in": "r²SCAN+rVV10", "starting_structure": "a measured one from the Crystallography Open Database"}, "values": {"sites": {"Ag": {"Vzz_1e21_V_per_m2": -19.1, "asymmetry": 0.36}, "C1": {"Vzz_1e21_V_per_m2": 3.38, "asymmetry": 0.34}, "C2": {"Vzz_1e21_V_per_m2": 3.09, "asymmetry": 0.82}, "C3": {"Vzz_1e21_V_per_m2": 2.83, "asymmetry": 0.09}, "C4": {"Vzz_1e21_V_per_m2": 3.01, "asymmetry": 0.08}, "C5": {"Vzz_1e21_V_per_m2": 3.15, "asymmetry": 0.86}, "C6": {"Vzz_1e21_V_per_m2": -2.62, "asymmetry": 0.13}, "C7": {"Vzz_1e21_V_per_m2": -2.71, "asymmetry": 0.08}, "N1": {"Vzz_1e21_V_per_m2": -6.4, "asymmetry": 0.21, "Vzz_axis": "at 59° to its shortest bond (to C)", "isotope": "14N", "quadrupole_coupling_size_MHz": 3.16, "highest_NQR_line_MHz": 2.54}, "N2": {"Vzz_1e21_V_per_m2": 2.12, "asymmetry": 0.84, "Vzz_axis": "at 78° to its shortest bond (to C)", "isotope": "14N", "quadrupole_coupling_size_MHz": 1.05, "highest_NQR_line_MHz": 1.01}, "N3": {"Vzz_1e21_V_per_m2": -3.73, "asymmetry": 0.44, "Vzz_axis": "towards a neighbouring C", "isotope": "14N", "quadrupole_coupling_size_MHz": 1.85, "highest_NQR_line_MHz": 1.59}, "N4": {"Vzz_1e21_V_per_m2": 8.06, "asymmetry": 0.4, "Vzz_axis": "at 24° to its shortest bond (to C)", "isotope": "14N", "quadrupole_coupling_size_MHz": 3.99, "highest_NQR_line_MHz": 3.39}, "H1": {"Vzz_1e21_V_per_m2": 2.76, "asymmetry": 0.08, "isotope": "2H", "quadrupole_coupling_size_MHz": 0.191, "highest_NQR_line_MHz": 0.147}, "H2": {"Vzz_1e21_V_per_m2": 2.86, "asymmetry": 0.07, "isotope": "2H", "quadrupole_coupling_size_MHz": 0.198, "highest_NQR_line_MHz": 0.152}, "H3": {"Vzz_1e21_V_per_m2": 2.84, "asymmetry": 0.08, "isotope": "2H", "quadrupole_coupling_size_MHz": 0.197, "highest_NQR_line_MHz": 0.151}, "H4": {"Vzz_1e21_V_per_m2": 2.76, "asymmetry": 0.07, "isotope": "2H", "quadrupole_coupling_size_MHz": 0.191, "highest_NQR_line_MHz": 0.146}}}, "ground_state": {"method": "r²SCAN+rVV10", "program": "dft", "energy_above_hull_meV_per_atom": 308, "magnetic_order": "none"}, "notes_on_the_results": {"notes": ["By Löwdin's projections, N1's p orbital along the axis of Vzz holds 1.55 electrons, and the two across it 1.19 each on average; N3's p orbital along the axis of Vzz holds 1.44 electrons, and the two across it 1.24 each on average; N4's p orbital along the axis of Vzz holds 1.13 electrons, and the two across it 1.49 each on average. These counts move charge from anions to cations, so they compare only between sites with like neighbours, and to about 0.03 electron. In our tests such counts followed large changes of a gradient, but not always those of about 10%.", "Where the asymmetry is near 1, Vzz's sign and axis say little.", "The remaining notes are on the crystal's structure and ground state.", "Its volume ends 8% smaller than in the measured structure from which it began. The calculation leaves out thermal and zero-point expansion."]}, "run_times": {"this_property": ["r²SCAN+rVV10 single point with electric field gradients (32 atoms, 120 k-points): 17 s on 16 vCPUs (AMD EPYC).", "r²SCAN+rVV10 single point (32 atoms, 120 k-points): 29 s on 16 vCPUs (AMD EPYC).", "Together these used 12 vCPU-minutes."]}}